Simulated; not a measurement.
{"formula": "ZrTiTe4", "space_group": "P2/m", "property": "Bader charges", "method": {"name": "r²SCAN+rVV10, with Bader's analysis of the density", "program": "our DFT code", "known_error": "In our tests on over 100 crystals, our DFT code's and VASP's mean charges of an element differed by 0.01 e in the median, and by about 0.3 e at most, in perchlorates, where our DFT code's match a calculation with all the electrons."}, "notes": ["A Bader charge is not an oxidation state: in a salt it's usually smaller, and in an alloy it also counts how the atoms share the space.", "Our own script averages the atoms' charges, and gives any maximum of the density on a bond between two like atoms of a non-metal or metalloid to those atoms.", "Electrons between the atoms, as in an electride, count as an atom's unless the density has a maximum there.", "The values leave out spin–orbit coupling."], "structure": {"cell": {"a": 6.744, "b": 3.889, "c": 6.658, "beta": 90.04}, "sites": [["Zr", "1a", 0, 0, 0], ["Ti", "1e", 0.5, 0.5, 0], ["Te", "2m", 0.344, 0, 0.2556], ["Te", "2n", 0.1768, 0.5, 0.735]], "relaxed_in": "r²SCAN+rVV10", "starting_structure": "a calculated one from the Materials Project"}, "values": {"mean_charges_e": {"Zr": 1.73, "Ti": 1.5, "Te": -0.81}, "mean_basin_volumes_Å3": {"Zr": 14.8, "Ti": 11.2, "Te": 37.2}}, "ground_state": {"method": "r²SCAN+rVV10", "program": "our DFT code", "energy_above_hull_meV_per_atom": 15, "magnetic_order": "none"}, "run_times": {"this_property": ["Our DFT code, r²SCAN+rVV10 single point with Bader charges (6 atoms, 504 k-points): 13 s on 16 vCPUs (AMD EPYC)."]}}